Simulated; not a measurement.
{"formula": "Ag2Co2NpS6", "space_group": "C2/m", "property": "magnetic ground state among collinear orders", "method": {"name": "r²SCAN", "program": "dft", "known_error": "On compounds of Ce, Yb and the actinides in our tests, it told rightly whether a magnet has a net moment or is an antiferromagnet in 29 of 41, and gave moments to 30 of 43 that have no magnetic order."}, "notes": ["The moments are spins alone, and a site's is that within a sphere whose radius is about 0.4 of its atom's shortest bond.", "A label such as S1 counts that element's sites, in the structure's order.", "The values with spin–orbit coupling rest on a further run, with no atom moved and the spins started along c. All the others leave it out. A small change in an actinide's spin doesn't show that the coupling matters little.", "A partly filled 5f shell has several states in r²SCAN, and a calculation can end in one that is up to 0.1 eV per atom above the lowest, with another gap and another ranking of the magnetic orders.", "The moments on neptunium are the spins alone, without the orbital moment, which opposes the spin and is usually as large or larger. The real moments on neptunium, and their order, may be quite different, or they may vanish.", "r²SCAN puts the filled 5f levels of neptunium too high and the empty ones too low, so the real gap may be much wider than r²SCAN's."], "caution": "Some of these results are doubtful; see the notes after them.", "structure": {"cell": {"a": 5.953, "b": 10.414, "c": 6.67, "beta": 105.06}, "sites": [["Ag", "4g", 0, 0.1419, 0], ["Co", "4h", 0, 0.333, 0.5], ["Np", "2c", 0, 0, 0.5], ["S", "4i", 0.322, 0, 0.2889], ["S", "8j", 0.2499, 0.1926, 0.7103]], "relaxed_in": "r²SCAN", "starting_structure": "a calculated one from the Alexandria database"}, "values": {"magnetic_order": "ferromagnetic", "kind_of_order_is_decided_in_this_method": false, "net_moment_μB_per_formula_unit": 3.0, "magnetisation_T": 0.18, "site_moments_μB": {"Co": 0.11, "Np": 2.86, "S1": -0.06, "S2": -0.05}, "with_spin_orbit": {"sizes_of_spin_moments_μB": {"Np": 2.68}, "net_spin_moment_μB_per_formula_unit": 2.87}, "without_it_on_the_same_k_points": {"sizes_of_spin_moments_μB": {"Np": 2.86}, "net_spin_moment_μB_per_formula_unit": 3.0}, "list_of_orders": [{"order": "spins opposed in none of the Np–Np pairs at 5.95 Å, all at 6.00 Å and all at 6.67 Å", "energy_meV_per_magnetic_atom": -0.5}, {"order": "spins opposed in all of the Np–Np pairs at 5.95 Å, half at 6.00 Å and none at 6.67 Å", "energy_meV_per_magnetic_atom": 0.0}, {"order": "parallel spins", "energy_meV_per_magnetic_atom": 0}, {"order": "spins opposed in none of the Np–Np pairs at 5.95 Å, none at 6.00 Å and all at 6.67 Å", "energy_meV_per_magnetic_atom": 0.3}]}, "ground_state": {"method": "r²SCAN", "program": "dft", "energy_above_hull_meV_per_atom": 89}, "notes_on_the_results": {"notes": ["By their coarse meshes of k-points, the list's energies can be several meV off.", "The magnetic order is undecided, since the lowest states are too close to rank with confidence. One of them has opposed spins and no net moment, and the values are for another.", "No state is clearly lower than this one, of those found from 12 collinear starts. The list's distances and energies, per Np, are from rougher runs with fewer k-points, on the structure relaxed from parallel spins. With the full k-points, and relaxed only where that promised a gain, the best other state lies 0.2 meV per Np lower. That is so slight that parallel spins are shown by convention. The gap depends on the order: in r²SCAN and on the same k-points, another state, with opposed spins and no net moment, has a gap that is 0.13 eV wider. The list leaves out further states, from +0.8 up."]}}